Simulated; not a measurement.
{"formula": "Na3PS4", "space_group": "P-42_1c", "property": "the optical frequencies, with the atoms that move in each", "method": {"name": "lattice dynamics at Γ, starting from the crystal as relaxed in HSEsol", "program": "our DFT code", "run_in": "HSEsol", "as_run": ["Our DFT code calculated the vibrations at Γ by perturbation theory in HSEsol, for the relaxed crystal. The force constants come from a coarser k-mesh than usual, and are corrected by the change that r²SCAN shows between the two."], "in_general": "The harmonic frequencies at the zone centre of the primitive cell are calculated in the ground state's own method and magnetic order, for a metal or an insulator. They leave out the longitudinal shift, anharmonicity and the rest of the zone, so they can't show that a crystal is stable. Against 15 or more crystals' measurements, r²SCAN's and HSE06's highest frequency was typically 2 or 3% off, more if soft. Our DFT code gives the force constants, or VASP the forces on displaced atoms, from which our own scripts take them. The scripts impose the crystal's symmetry and the acoustic sum rule, and find the modes."}, "notes": ["Our DFT code calculated the vibrations at Γ by perturbation theory in HSEsol, for the relaxed crystal. The force constants come from a coarser k-mesh than usual, and are corrected by the change that r²SCAN shows between the two."], "values": {"lowest_optical_vibration_at_Γ_in_cm⁻¹": 27, "highest_vibration_at_Γ_without_the_longitudinal_shift_in_cm⁻¹": 583}, "structure": {"cell": {"a": 6.885, "c": 7.031}, "sites": [["Na", "2a", 0, 0, 0], ["Na", "4d", 0, 0.5, 0.0786], ["P", "2b", 0, 0, 0.5], ["S", "8e", 0.1524, 0.19, 0.3336]], "relaxed_in": "HSEsol", "starting_structure": "a measured one from the Crystallography Open Database"}, "notes_on_the_results": {"notes": ["Optical vibrations at Γ in cm⁻¹, each with the element that has the largest share of its kinetic energy: 27 (×2, 67% Na), 71 (87% Na), 77 (×2, 68% Na), 91 (83% Na), 95 (58% S), 96 (×2, 51% S), 116 (×2, 64% S), 124 (60% S), 131 (×2, 63% S), 145 (88% S), 156 (×2, 83% Na), 157 (90% Na), 159 (×2, 80% Na), 173 (59% Na), 176 (83% Na), 181 (82% Na), 199 (×2, 75% Na), 203 (×2, 77% Na), 211 (99% S), 213 (99% S), 226 (98% S), 227 (100% S), 272 (83% S), 273 (87% S), 282 (×2, 81% S), 285 (×2, 86% S), 422 (100% S), 424 (100% S), 551 (62% P), 552 (×2, 63% P), 581 (65% P), 583 (×2, 65% P). In a polar crystal these are the transverse frequencies.", "Each element's frequency in cm⁻¹, if one of its atoms moved in every primitive cell, all in step, with the other atoms held, as a root mean square over sites and directions: Na 147, P 466 and S 273. The root mean square of all the frequencies at Γ, with the three acoustic ones as zero, is 269 cm⁻¹."]}, "run_times": {"this_calculation": ["Our DFT code, HSEsol DFPT Γ-point phonons with their ground state (16 atoms, 3×3×3 k-mesh): 9.0 min on 32 vCPUs (AMD EPYC).", "Our DFT code, r²SCAN DFPT Γ-point phonons with their ground state, 2 runs (16 atoms): 28 s (3×3×3 k-mesh) and 92 s (48 k-points) on 16 vCPUs (Intel Xeon).", "Together these used 5.4 vCPU-hours."]}}